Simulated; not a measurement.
{"formula": "CuTcO4", "space_group": "Cmcm", "property": "effective masses", "method": {"name": "r²SCAN without spin–orbit coupling or phonons, as the bare bands' conductivity masses, averaged over each edge's carriers at 300 K", "program": "The DFT code and BoltzTraP2 26.3.1"}, "notes": ["A carrier's mass is the harmonic mean over directions.", "The distance to the next band is the least at one k-point, among the states within 0.1 eV of the edge.", "Coordinates of k are in the reciprocal axes of the conventional cell.", "The remaining notes are on the crystal's structure and ground state.", "r²SCAN puts Cu's and Ag's filled d levels too high, so such a compound's gap is typically 0.8 to 1.5 eV too narrow, and can close."], "caution": "Some of these results are doubtful; see the notes after them.", "values": {"electron_mass_mₑ": 0.82, "electron_masses_by_direction_mₑ": {"along b": 0.66, "along a": 0.68, "along c": 1.5}, "electron_density_of_states_mass_mₑ": 0.8, "effective_density_of_conduction_states_at_300_K_per_cm3": 1.8e+19, "conduction_bottom_at": "zone-boundary point k = (0, 1, 0)", "distance_to_the_next_conduction_band_eV": 0.23, "hole_mass_mₑ": 1.7, "hole_masses_by_direction_mₑ": {"along c": 0.92, "along a": 1.9, "along b": 7.2}, "hole_density_of_states_mass_mₑ": 2.0, "effective_density_of_valence_states_at_300_K_per_cm3": 7.1e+19, "valence_top_at": "Γ", "distance_to_the_next_valence_band_eV": 0.7}, "structure": {"cell": {"a": 5.805, "b": 8.317, "c": 6.481}, "sites": [["Cu", "4a", 0, 0, 0], ["Tc", "4c", 0, 0.3552, 0.25], ["O", "8f", 0, 0.2321, 0.0338], ["O", "8g", 0.249, 0.4734, 0.25]], "relaxed_in": "r²SCAN", "starting_structure": "a calculated one from the Alexandria database"}, "ground_state": {"method": "r²SCAN", "program": "dft", "energy_above_hull_meV_per_atom": 0, "magnetic_order": "none"}, "notes_on_the_results": {"notes": ["The gap of these bands, 0.45 eV, is well under HSE06's with spin–orbit coupling, 1.02, so their edges may be other states than the real ones, or have other shapes."], "on_the_method": {"known_error": "These bands' gap is far from HSE06's, which our tests don't cover, and a light band's mass can then be off by a factor of two or more."}}, "run_times": {"this_property": ["r²SCAN single point with band energies (12 atoms, 144 k-points, bands at 69 k-points): 22 s on 4 vCPUs (Intel Xeon).", "r²SCAN single point with band energies, 4 runs (12 atoms, 144 k-points): from 11 s (bands at 246 k-points) to 19 s (bands at 320 k-points) on 16 vCPUs (Intel Xeon), summing to 59 s.", "BoltzTraP2, band interpolation and Boltzmann transport (12 atoms, 5 bands, 489 irreducible k-points): 6 s on 4 vCPUs (AMD EPYC).", "Together these used 18 vCPU-minutes."]}}